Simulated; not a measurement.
{"formula": "K3NpTi2Te6", "space_group": "C2/m", "property": "effective masses", "method": {"name": "r²SCAN+rVV10 without spin–orbit coupling or phonons, as the bare bands' conductivity masses, averaged over each edge's carriers at 300 K", "program": "The DFT code and BoltzTraP2 26.3.1", "known_error": "We have no test on magnets or on f bands, whose masses depend strongly on the functional."}, "notes": ["A carrier's mass is the harmonic mean over directions.", "The distance to the next band is the least at one k-point, among the states within 0.1 eV of the edge.", "The masses are averaged over magnetic domains.", "A density-of-states mass is that of one band with both spins which would hold as many carriers.", "The moments are held in their order, which a real crystal may have lost at 300 K. Another order, even of nearly the same energy, can halve or double a heavy mass.", "In reality an actinide's 5f bands are much changed by spin–orbit coupling and by correlation, which are left out, so the figures for any edge that is made of them are only a rough guide.", "Coordinates of k are in the reciprocal axes of the conventional cell.", "The remaining notes are on the crystal's structure and ground state.", "A partly filled 5f shell has several states in r²SCAN, and a calculation can end in one that is up to 0.1 eV per atom above the lowest, with another gap and another ranking of the magnetic orders.", "The ground state's moments on neptunium are the spins alone, without the orbital moments that spin–orbit coupling brings. The real moments on neptunium, and their order, may be quite different, or they may vanish.", "r²SCAN+rVV10 can choose the wrong magnetic order, or give one to a crystal that really has none."], "caution": "Some of these results are doubtful; see the notes after them.", "values": {"electron_mass_mₑ": 0.67, "electron_masses_by_direction_mₑ": {"along b": 0.41, "at 5° from a": 0.6, "at 5° from the normal to the ab plane": 2.7}, "electron_density_of_states_mass_mₑ": 1.1, "effective_density_of_conduction_states_at_300_K_per_cm3": 2.7e+19, "conduction_bottom_at": "zone-boundary point k = (0.5, 0.5, −0.5)", "distance_to_the_next_conduction_band_of_its_spin_eV": 0.14, "distance_to_the_conduction_bottom_of_the_other_spin_eV": 0.59, "hole_mass_mₑ": 1.3, "hole_masses_by_direction_mₑ": {"along a": 0.76, "along b": 1.1, "normal to the ab plane": 11}, "hole_density_of_states_mass_mₑ": 2.3, "effective_density_of_valence_states_at_300_K_per_cm3": 9e+19, "valence_top_at": "near k = (0.15, 0.58, 0.16)", "distance_to_the_next_valence_band_of_its_spin_eV": 0.03, "distance_to_the_valence_top_of_the_other_spin_eV": 0.58}, "structure": {"cell": {"a": 7.465, "b": 12.879, "c": 8.461, "beta": 107.35}, "sites": [["K", "2a", 0, 0, 0], ["K", "4g", 0, 0.3413, 0], ["Np", "2d", 0, 0.5, 0.5], ["Ti", "4h", 0, 0.1678, 0.5], ["Te", "4i", 0.209, 0, 0.699], ["Te", "8j", 0.2444, 0.3204, 0.7012]], "relaxed_in": "r²SCAN+rVV10", "starting_structure": "a calculated one from the Alexandria database"}, "ground_state": {"method": "r²SCAN+rVV10", "program": "dft", "energy_above_hull_meV_per_atom": 24, "magnetic_order": "ferromagnetic", "kind_of_order_is_decided_in_this_method": false}, "notes_on_the_results": {"notes": ["Spin–orbit coupling, which is left out, takes much of r²SCAN+rVV10's gap, so the real masses may be far from these, and even several times lighter.", "HSE06 puts the conduction bottom at zone-boundary point k = (0, 1, 0), so the electrons' masses may differ from these.", "HSE06 puts the valence top at Γ, so the holes' masses may differ from these.", "The gap of these bands, 0.13 eV, is well under HSE06's, 0.86, so their edges may be other states than the real ones, or have other shapes.", "The real crystal may be a metal, without these band edges.", "A check of the slopes at some points suggests that the interpolation makes the holes about 12% too heavy.", "The remaining notes are on the crystal's structure and ground state.", "A distortion to a lower symmetry strains the crystal by up to 0.4% and shifts atoms by up to 0.03 Å, which is averaged out in the structure that is given.", "Calculated moments can open a gap as narrow as this crystal's in one that is really a metal, as r²SCAN's do in TaSe₂, though a real gap may also be wider."]}, "run_times": {"this_property": ["r²SCAN+rVV10 single point with band energies, 6 runs (12 atoms, 100 k-points, spin-polarised): from 12 min (bands at 1 k-point) to 18 min (bands at 320 k-points) on 16 vCPUs (Intel Xeon), summing to 84 min.", "BoltzTraP2, band interpolation and Boltzmann transport (12 atoms, 6 bands, 599 irreducible k-points): 9 s on 4 vCPUs (AMD EPYC).", "Together these used 22 vCPU-hours."]}}